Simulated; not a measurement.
{"formula": "Gd5In3", "space_group": "I4/mcm", "property": "magnetic moments under pressure", "method": {"name": "r²SCAN, from cells of slightly less and more volume with the shape and atoms relaxed, at 0 K", "program": "dft", "known_error": "In our tests of r²SCAN on three strongly magnetic metals, the net moment's fall with pressure was within 12% of the measured one in two of them, but three times too small in YFe₂, and in 29 crystals whose d ln m/d ln V was 1 or more, another meta-GGA found no magnetic order in half, and typically differed by a factor of two in the rest."}, "notes": ["The remaining notes are on the crystal's structure and ground state.", "r²SCAN can choose the wrong magnetic order in a metal."], "caution": "The crystal's structure or ground state is in some doubt; see the notes after the results.", "structure": {"cell": {"a": 12.37, "c": 6.105}, "sites": [["Gd", "4b", 0, 0.5, 0.25], ["Gd", "16k", 0.0822, 0.219, 0], ["In", "4a", 0, 0, 0.25], ["In", "8h", 0.1617, 0.6617, 0]], "relaxed_in": "r²SCAN", "starting_structure": "a calculated one from the Open Quantum Materials Database"}, "values": {"log_moment_slope_with_log_volume": 0.04, "hydrostatic_bulk_modulus_GPa": 51.8}, "ground_state": {"method": "r²SCAN", "program": "dft", "energy_above_hull_meV_per_atom": 9, "magnetic_order": "antiferromagnetic"}, "notes_on_the_results": {"notes": ["With 2% less and more volume (steps of 0.02 in ln V), and the shape and atoms relaxed, in the same magnetic order, the pressure changes by +1.08 and −0.99 GPa, which is a bulk modulus of 51.8 GPa. Each 1% of volume changes a by 0.27% and c by 0.46%.", "The integral of the spin density's size, which is 4.90 μB per atom, changes by −0.07% when squeezed and by +0.07% when stretched, so d ln m/d ln V is 0.04.", "The remaining notes are on the crystal's structure and ground state.", "In its magnetic order, a distortion strains the crystal by up to 0.2% and shifts atoms by up to 0.01 Å, which is averaged out in the structure that is given."]}, "run_times": {"this_property": ["r²SCAN relaxation in a fixed cell, 6 runs (32 atoms, 96 k-points, spin-polarised): from 97 s (1 step) to 3.3 min (3 steps) on 16 vCPUs (AMD EPYC), summing to 17 min."]}}